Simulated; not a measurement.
{"material": "amorphous SiO₂/largely crystalline HfO₂ with an oxide layer of 75% Ca and 25% V", "family": "dipole layers between amorphous silica and largely crystalline hafnia", "design": {"dopant": "Ca", "codopant": "V", "share": 25}, "added_cations_1e14_per_cm2": {"Ca": 5.44, "V": 1.81}, "method": "Learned potentials made this structure. NEP89 quenched the two films, and PET-MAD relaxed them, and then, with every mass set to 25 u, melted the middle of the stack at 5000 K, held it at 3200 K for 4.5 ps, cooled it to 1400 K in 9 ps and then to 100 K, and relaxed it. r²SCAN at 500 eV (PAW, Γ point, dipole correction) then relaxed it for up to 12 steps, towards 0.12 eV/Å. Atoms tagged 0 stayed where the potentials put them, and those tagged 2 moved as one body. The undoped stacks' and crystalline oxides' values were calculated beforehand in the DFT code, with the same PAW files. A threshold shift is the vacuum step of a blank, which is the same stack with a layer of HfO₂, less this stack's.", "check_against_measurements": "This method missed its check: for six elements, differences between mean shifts were 0.32 V off, where 0.25 was allowed and predicting no change gives 0.44. That supports a large change's direction, and not its size. The other quantities are unchecked. No measured shift was compared for Ca. No measured shift was compared for V.", "limits": "There is no silicon channel, gate metal or fixed charge, and the layer was put at the interface by hand. The potentials have no explicit long-range electrostatics. PET-MAD's energies favour large dipoles more than r²SCAN's do, so it probably exaggerates differences between layers. The slab's free faces can set its gap. The melt's height is fixed by an assumed volume for each oxide, which the added thickness mostly repeats.", "note": "This is one small glass. Its step scatters from glass to glass by 0.6 to 1.2 V, depending on the layer, so only the mean of many is a prediction. A state's shares are as the DFT code divides it among the atoms, and another division would give other shares.", "zero_of_the_shifts": "The blank only adds HfO₂ to HfO₂, which should shift nothing, yet its vacuum step lies 0.26 ± 0.05 V from that of the stack with no layer, for an unknown cause. So the zero of these shifts is unsure by about that much, and those from the blank were mostly more negative than the measured ones.", "threshold_shift_of_all_cells_V": {"mean": -0.585, "standard_error": 0.078, "cells": 127, "mean_from_the_stack_with_no_layer": -0.326}, "r2SCAN": {"vacuum_step_hafnia_less_silica_eV": -1.573, "slab_gap_eV": 2.323, "highest_filled_state_shares": {"O": 0.95, "Si": 0.03, "Hf": 0.0, "Ca": 0.01, "V": 0.0}, "lowest_empty_state_shares": {"O": 0.25, "Si": 0.01, "Hf": 0.01, "Ca": 0.01, "V": 0.72}, "threshold_shift_V": 0.277, "largest_force_left_eV_per_angstrom": 1.334, "dopants": {"Ca": {"effective_coordination_number": 5.26, "oxygen_bond_angstrom": 2.358, "share_of_its_oxygens_on_Si": 0.5, "share_of_its_oxygens_on_Hf": 0.5}, "V": {"effective_coordination_number": 3.81, "oxygen_bond_angstrom": 1.716, "share_of_its_oxygens_on_Si": 0.22, "share_of_its_oxygens_on_Hf": 0.67}}, "Si_O_Si_bridges": 43, "oxygens_on_one_Si": 10, "O_O_bonds": 0}, "structure_from_the_learned_potentials": {"cell_angstrom": [10.5, 10.5, 29.0], "elements": "O O Si O O O O Si O O O Si O O O Si O Si Si O O O O O O O Si O Si Si O O O Si O O Si O Si O Si O O O O Si O O Si O Si O O O O Si O O Si O O Si Si O O Si Si O Si Si O O O O Hf O O O O O O O O O Hf Hf O Hf Hf O O Hf O Hf O O O Hf O Hf Hf O O O O O O Hf Hf O O O Hf Hf O O Hf O Hf O O Hf O O O Hf O O O O Hf Hf O Hf O O O Hf O O O O Hf Hf Ca O Ca O V O O O O Ca O O Ca Ca O Ca O V O", "tags": "1000100110000110010010110010011010101111100110011111001110000100111100112212111222122212111221121121212122212211121212112222122111122211211121211111111111111111111", "positions_angstrom": [[6.394, 9.186, 10.102], [10.329, 9.98, 5.687], [3.38, 1.358, 6.39], [6.757, 5.049, 8.584], [0.368, 9.901, 10.393], [6.169, 8.656, 5.887], [4.841, 9.188, 8.069], [0.74, 7.082, 15.75], [6.856, 1.379, 14.948], [3.032, 5.545, 5.462], [8.821, 7.913, 5.763], [7.364, 7.682, 6.43], [7.902, 3.769, 6.615], [8.357, 7.578, 10.662], [3.821, 8.913, 10.435], [0.332, 0.782, 6.505], [10.494, 8.426, 7.795], [3.989, 2.142, 9.426], [10.331, 9.633, 8.884], [9.469, 2.91, 8.611], [8.798, 3.726, 11.176], [4.723, 3.605, 9.211], [6.346, 4.623, 11.179], [4.823, 0.817, 9.948], [10.488, 4.592, 6.907], [1.016, 7.548, 5.496], [1.462, 3.424, 10.7], [3.54, 8.05, 6.124], [9.413, 3.357, 7.05], [7.681, 4.435, 12.1], [1.484, 4.176, 12.092], [0.295, 0.471, 8.109], [2.829, 2.553, 10.428], [10.304, 8.426, 6.165], [7.3, 3.61, 13.466], [1.853, 0.997, 6.07], [1.437, 7.553, 12.686], [8.402, 8.271, 13.381], [3.501, 8.52, 11.958], [0.446, 2.132, 10.777], [10.29, 0.709, 11.294], [9.912, 2.078, 6.183], [6.963, 6.157, 6.127], [7.095, 2.645, 9.587], [1.099, 4.466, 9.433], [3.625, 4.202, 6.228], [1.872, 6.428, 7.627], [2.849, 6.956, 12.11], [7.721, 8.519, 9.48], [4.55, 8.911, 13.064], [6.213, 3.994, 9.676], [10.314, 0.393, 12.851], [3.558, 1.579, 7.997], [3.666, 2.724, 5.538], [8.784, 1.105, 10.738], [4.959, 9.722, 9.607], [1.51, 7.572, 14.358], [4.324, 0.111, 5.923], [2.386, 6.914, 6.144], [5.187, 4.408, 6.595], [7.48, 7.823, 8.03], [8.843, 7.311, 12.208], [4.714, 9.126, 6.468], [2.556, 3.998, 7.451], [0.001, 7.136, 12.152], [6.506, 2.893, 14.672], [8.673, 2.548, 10.009], [1.965, 9.105, 12.374], [6.7, 4.818, 6.972], [1.29, 4.928, 7.863], [8.271, 5.824, 12.68], [8.729, 9.681, 9.063], [6.399, 5.806, 23.474], [1.148, 8.56, 21.713], [2.905, 3.429, 18.202], [1.14, 5.832, 21.522], [0.071, 5.671, 15.395], [1.266, 1.957, 17.675], [6.409, 4.722, 19.771], [4.652, 8.562, 21.702], [4.651, 0.586, 21.516], [6.399, 0.556, 23.469], [4.683, 4.762, 17.73], [2.896, 5.807, 23.468], [9.901, 9.68, 22.011], [8.147, 1.843, 23.106], [2.835, 7.234, 19.445], [8.147, 7.092, 23.104], [1.151, 0.668, 19.434], [2.861, 1.973, 19.599], [1.131, 4.53, 18.087], [4.648, 1.844, 23.1], [4.647, 3.31, 21.711], [4.65, 0.873, 19.455], [6.357, 7.248, 19.587], [9.898, 8.244, 23.538], [9.988, 3.13, 16.08], [8.132, 0.841, 19.436], [6.396, 8.247, 23.525], [4.639, 6.199, 19.317], [4.648, 7.096, 23.095], [8.144, 10.022, 17.878], [6.396, 2.997, 23.535], [8.119, 2.28, 17.936], [1.144, 3.307, 21.71], [9.896, 5.802, 23.474], [8.154, 8.556, 21.713], [9.728, 8.793, 17.977], [9.894, 4.426, 22.004], [9.895, 2.995, 23.531], [4.69, 2.255, 17.724], [9.824, 4.749, 19.891], [8.121, 6.157, 19.381], [2.895, 4.428, 22.004], [9.845, 9.95, 19.863], [2.902, 8.246, 23.525], [2.955, 8.79, 17.851], [9.902, 0.554, 23.482], [9.816, 3.481, 18.239], [4.663, 7.515, 17.668], [2.896, 2.996, 23.53], [2.901, 9.679, 22.0], [8.154, 0.581, 21.526], [4.65, 5.832, 21.518], [8.018, 7.44, 17.714], [1.147, 1.843, 23.102], [2.903, 0.555, 23.467], [6.516, 3.902, 16.028], [4.684, 10.078, 17.951], [6.429, 9.972, 19.828], [6.467, 3.422, 18.185], [6.398, 4.428, 22.005], [8.145, 3.303, 21.711], [1.145, 7.094, 23.102], [9.985, 1.966, 19.577], [8.233, 4.817, 17.856], [8.146, 5.831, 21.522], [1.202, 6.058, 19.396], [3.015, 4.702, 19.814], [2.909, 9.951, 19.813], [1.144, 0.585, 21.522], [1.075, 9.704, 18.006], [6.405, 9.679, 22.0], [6.373, 8.747, 17.984], [8.407, 6.127, 15.733], [1.689, 7.16, 17.083], [1.377, 10.123, 14.27], [3.093, 9.491, 15.958], [4.525, 4.337, 15.798], [4.842, 2.991, 14.586], [6.298, 9.102, 15.984], [2.898, 3.913, 16.09], [10.034, 7.221, 19.25], [4.544, 7.978, 15.026], [1.609, 1.853, 14.849], [9.989, 8.105, 16.05], [4.868, 0.544, 15.881], [8.18, 10.026, 14.666], [6.362, 2.007, 19.678], [1.248, 4.089, 14.175], [4.56, 5.708, 14.95], [0.471, 1.751, 16.07], [10.14, 0.321, 15.846]]}, "structure_after_r2SCAN": {"cell_angstrom": [10.5, 10.5, 29.0], "elements": "O O Si O O O O Si O O O Si O O O Si O Si Si O O O O O O O Si O Si Si O O O Si O O Si O Si O Si O O O O Si O O Si O Si O O O O Si O O Si O O Si Si O O Si Si O Si Si O O O O Hf O O O O O O O O O Hf Hf O Hf Hf O O Hf O Hf O O O Hf O Hf Hf O O O O O O Hf Hf O O O Hf Hf O O Hf O Hf O O Hf O O O Hf O O O O Hf Hf O Hf O O O Hf O O O O Hf Hf Ca O Ca O V O O O O Ca O O Ca Ca O Ca O V O", "tags": "1000100110000110010010110010011010101111100110011111001110000100111100112212111222122212111221121121212122212211121212112222122111122211211121211111111111111111111", "positions_angstrom": [[6.372, 9.164, 10.11], [10.329, 9.98, 5.687], [3.38, 1.358, 6.39], [6.757, 5.049, 8.584], [0.441, 9.992, 10.362], [6.169, 8.656, 5.887], [4.841, 9.188, 8.069], [0.849, 6.734, 15.478], [6.852, 1.1, 14.52], [3.032, 5.545, 5.462], [8.821, 7.913, 5.763], [7.364, 7.682, 6.43], [7.902, 3.769, 6.615], [8.321, 7.436, 10.587], [3.74, 8.926, 10.346], [0.332, 0.782, 6.505], [10.494, 8.426, 7.795], [3.979, 2.148, 9.424], [10.331, 9.633, 8.884], [9.469, 2.91, 8.611], [8.852, 3.877, 10.956], [4.723, 3.605, 9.211], [6.34, 4.661, 11.146], [4.79, 0.814, 9.971], [10.488, 4.592, 6.907], [1.016, 7.548, 5.496], [1.506, 3.53, 10.722], [3.54, 8.05, 6.124], [9.413, 3.357, 7.05], [7.714, 4.396, 11.973], [1.622, 4.563, 11.961], [0.295, 0.471, 8.109], [2.834, 2.622, 10.425], [10.304, 8.426, 6.165], [7.472, 3.259, 13.1], [1.853, 0.997, 6.07], [1.61, 6.798, 12.34], [8.813, 8.092, 13.247], [3.437, 8.348, 11.809], [0.561, 2.231, 11.126], [10.333, 0.76, 11.289], [9.912, 2.078, 6.183], [6.963, 6.157, 6.127], [7.046, 2.635, 9.591], [1.064, 4.46, 9.412], [3.625, 4.202, 6.228], [1.872, 6.428, 7.627], [3.173, 6.677, 11.782], [7.697, 8.474, 9.489], [4.385, 8.955, 12.93], [6.19, 4.01, 9.663], [10.156, 0.257, 12.788], [3.558, 1.579, 7.997], [3.666, 2.724, 5.538], [8.871, 1.194, 10.671], [4.937, 9.724, 9.599], [1.63, 6.465, 13.988], [4.324, 0.111, 5.923], [2.386, 6.914, 6.144], [5.187, 4.408, 6.595], [7.48, 7.823, 8.03], [9.018, 7.096, 12.022], [4.714, 9.126, 6.468], [2.556, 3.998, 7.451], [0.098, 6.65, 11.763], [6.56, 2.62, 14.253], [8.629, 2.6, 9.943], [1.82, 8.49, 12.253], [6.7, 4.818, 6.972], [1.29, 4.928, 7.863], [8.262, 5.741, 12.697], [8.742, 9.638, 9.164], [6.574, 6.006, 22.815], [1.324, 8.76, 21.054], [3.11, 3.482, 17.65], [1.315, 6.033, 20.863], [-0.168, 5.477, 15.58], [1.948, 1.731, 16.954], [6.505, 4.893, 19.19], [4.828, 8.762, 21.043], [4.826, 0.787, 20.858], [6.574, 0.756, 22.81], [4.816, 4.857, 17.056], [3.071, 6.008, 22.809], [10.076, 9.88, 21.352], [8.322, 2.043, 22.447], [3.034, 7.362, 18.926], [8.323, 7.292, 22.445], [1.372, 0.819, 18.796], [3.046, 2.118, 19.121], [1.306, 4.418, 17.566], [4.824, 2.045, 22.441], [4.822, 3.511, 21.052], [4.856, 0.967, 18.768], [6.557, 7.414, 18.904], [10.074, 8.445, 22.879], [10.387, 2.901, 15.501], [8.323, 1.042, 18.729], [6.572, 8.448, 22.866], [4.825, 6.289, 18.709], [4.823, 7.297, 22.436], [8.227, 10.208, 17.197], [6.571, 3.197, 22.876], [8.232, 2.502, 17.269], [1.32, 3.508, 21.052], [10.071, 6.003, 22.815], [8.33, 8.757, 21.054], [9.913, 9.03, 17.321], [10.069, 4.627, 21.345], [10.07, 3.195, 22.872], [4.845, 2.378, 17.219], [9.933, 4.917, 19.175], [8.342, 6.371, 18.739], [3.07, 4.628, 21.345], [9.972, 10.15, 19.186], [3.077, 8.447, 22.866], [3.167, 8.83, 17.388], [10.077, 0.755, 22.824], [9.842, 3.807, 17.353], [4.825, 7.558, 17.078], [3.071, 3.196, 22.872], [3.077, 9.88, 21.341], [8.329, 0.781, 20.867], [4.825, 6.032, 20.859], [8.29, 7.685, 17.102], [1.322, 2.044, 22.444], [3.078, 0.756, 22.808], [6.564, 3.721, 15.484], [4.842, 10.164, 17.168], [6.567, 10.134, 19.16], [6.559, 3.566, 17.626], [6.574, 4.628, 21.346], [8.32, 3.504, 21.052], [1.32, 7.294, 22.443], [10.268, 2.12, 18.558], [8.173, 5.052, 17.204], [8.321, 6.031, 20.863], [1.394, 6.131, 18.719], [3.211, 4.86, 19.184], [3.187, 10.103, 19.176], [1.319, 0.785, 20.863], [1.322, 9.668, 17.564], [6.58, 9.88, 21.341], [6.537, 8.859, 17.339], [8.29, 6.665, 15.043], [1.898, 6.906, 16.705], [1.215, 9.602, 14.045], [3.071, 9.144, 15.401], [4.654, 4.175, 15.161], [4.921, 2.734, 14.043], [6.509, 8.735, 15.3], [3.003, 3.902, 15.482], [10.255, 7.382, 18.583], [4.584, 7.591, 14.715], [1.808, 1.422, 14.294], [10.47, 8.098, 15.448], [4.79, 0.092, 14.754], [8.405, 10.072, 14.188], [6.563, 2.147, 19.086], [1.188, 3.99, 14.016], [4.847, 5.448, 14.183], [0.844, 1.494, 15.626], [10.316, 0.134, 15.678]]}, "run_times": ["melt and quench of 2 cells with the learned potential PET-MAD, 64 runs (163 atoms): 2,409 to 5,309 s each on 4 vCPUs (AMD EPYC, Intel Xeon).", "r²SCAN relaxation, 127 runs (163 atoms): 123 to 1,104 s each on 16 vCPUs (AMD EPYC, Intel Xeon).", "HSE06 single point, 4 runs (163 atoms): 705 to 958 s each on 16 vCPUs (AMD EPYC, Intel Xeon)."]}